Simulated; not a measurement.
{"formula": "KSr(CO3)F", "space_group": "P-6m2", "property": "band gap", "method": {"name": "HSE06, without phonons or spin–orbit coupling, but for the values that name the coupling", "program": "dft"}, "values": {"band_gap_eV": 5.91, "gap_type": "direct", "valence_top_at": "Γ", "conduction_bottom_at": "Γ", "least_direct_gap_eV": 5.91, "band_gap_with_spin_orbit_eV": 5.91}, "structure": {"cell": {"a": 5.247, "c": 4.71}, "sites": [["K", "1a", 0, 0, 0], ["Sr", "1d", "1/3", "2/3", 0.5], ["C", "1f", "2/3", "1/3", 0.5], ["O", "3k", 0.8086, 0.1914, 0.5], ["F", "1c", "1/3", "2/3", 0]], "relaxed_in": "r²SCAN", "starting_structure": "a measured one from the Crystallography Open Database"}, "measured": ["The measured optical gap is 6.36 eV, an absorption edge, at an unstated temperature, by optical transmission, on a single crystal, taken here to be of the form with space group P-6m2 (Zhang and Halasyamani, CrystEngComm, 2017).", "A measured optical gap includes the effect of vibrations, which usually narrow it, by as much as 1 eV in the widest gaps. The exciton's binding lowers it too, and only some calculations include that. It can lie above a calculated one where the gap is indirect or forbidden, or where it is read from a Tauc plot, which depends on the kind of transition that is assumed."], "ground_state": {"method": "r²SCAN", "program": "dft", "energy_above_hull_meV_per_atom": 8, "band_gap_eV": 4.72, "magnetic_order": "none"}, "notes_on_the_results": {"notes": ["The valence bands are as high at A, to within 0.01 eV.", "Spin–orbit coupling doesn't change the gap in r²SCAN on this structure, and so is taken not to change HSE06's."], "on_the_method": {"known_error": "In our tests on crystals other than halides to which it gave 4 to 6 eV, HSE06 missed 14 measured band gaps by 0.4 eV on average, nearly always too narrow, and 28 edges of absorption by as much, either way."}}, "run_times": {"this_property": ["HSE06 single point (7 atoms, 4×4×4 k-mesh): 7 s on 16 vCPUs (AMD EPYC).", "r²SCAN+SOC single point with band energies (7 atoms, 5×5×5 k-mesh, with a search for the band edges over many further k-points): 13 s on 16 vCPUs (AMD EPYC).", "Together these used 5.3 vCPU-minutes.", "Of these, the runs added for a study of the band edges with spin–orbit coupling (methods run: r²SCAN+SOC) used 3.5 vCPU-minutes.", "A calculation may also rest on runs that weren't added for it."]}}